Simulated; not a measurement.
{"formula": "Rb2SrI2Cl2", "space_group": "I4/mmm", "property": "refractive index and optical absorption", "method": {"name": "r²SCAN+rVV10 by independent particles, moved to HSE06's gap, without excitons, local fields, phonons or spin–orbit coupling", "program": "dft", "known_error": "In our tests on 54 crystals with direct gaps over 1.2 eV, it missed the refractive index measured below the gap by 3% on average, while Abbe numbers were about a quarter too high, and absorption near the edge was often only half the measured."}, "notes": ["If p, d or f levels of I form a band edge, spin–orbit coupling mixes them, which can shrink the spread between polarisations.", "The onsets rest on HSE06's gap, which is too narrow in such halides, and leave out excitons, which lower a real edge and so take back part of that error. In our tests on five, that gap lay from 1.5 eV under the measured edge of absorption to 0.3 above it.", "The remaining notes are on the crystal's structure and ground state.", "The gap of a halide in r²SCAN+rVV10 is typically 25 to 35% too narrow, by our tests.", "With spin–orbit coupling a gap in r²SCAN+rVV10 is usually too narrow, so it needn't be nearer the real one than the gap without."], "caution": "Some of these results are doubtful; see the notes after them.", "structure": {"cell": {"a": 5.556, "c": 18.566}, "sites": [["Rb", "4e", 0, 0, 0.3681], ["Sr", "2a", 0, 0, 0], ["I", "4e", 0, 0, 0.1735], ["Cl", "4c", 0, 0.5, 0]], "relaxed_in": "r²SCAN+rVV10", "starting_structure": "a calculated one from the Alexandria database"}, "values": {"refractive_index_at_long_wavelengths": 1.7, "electronic_permittivity": 2.88, "refractive_index_at_589_nm": 1.73, "refractive_index_at_589_nm_by_polarisation": {"across c": 1.72, "along c": 1.75}, "birefringence_at_long_wavelengths": 0.03, "birefringence_at_589_nm": 0.034, "abbe_number": 30, "onset_of_direct_absorption_at_1_per_μm_eV": 4.99, "onset_above_band_gap_eV": 0.04, "onset_of_direct_absorption_at_10_per_μm_eV": 5.9, "direct_absorption_at_589_nm_per_μm": 0, "efficiency_of_an_ideal_solar_cell_0.5_μm_thick_by_direct_absorption_percent": 0.0}, "ground_state": {"method": "r²SCAN+rVV10", "program": "dft", "energy_above_hull_meV_per_atom": 45, "magnetic_order": "none"}, "notes_on_the_results": {"notes": ["Every transition is moved up by 0.46 eV, which makes the least direct gap 4.95 eV, as in HSE06. That is also its band gap.", "The transition across r²SCAN+rVV10's least direct gap, at Γ, is allowed: its Kane energy 2|p|²/m is 3.70 eV, as a mean over polarisations (5.5 across c and 0.00 along c). That is summed over the 2 transitions within about 0.03 eV of the lowest.", "Some polarisation reaches 1 per μm at 4.97 eV, and at 5.13 eV all of them do, a spread of 0.17 eV. By axis, it is first reached at 4.97 eV across c and 5.13 eV along c.", "Up to 12 eV, the mean ε₂, smoothed by 0.1 eV, has peaks of 3.9 at 6.9 eV and 5.0 at 8.4 eV.", "Spin–orbit coupling, which is left out, narrows the least direct gap by 0.33 eV, and may move the onsets by as much."]}, "run_times": {"this_property": ["HSE06 single point with band energies (7 atoms, 25 k-points, bands at 4 k-points): 12 s on 16 vCPUs (Intel Xeon).", "r²SCAN+rVV10 single point with independent-particle optics (7 atoms, 75 k-points, 92 bands, k·p interpolation between the k-points): 33 s on 4 vCPUs (Intel Xeon).", "r²SCAN+rVV10 single point with independent-particle optics (7 atoms, 75 k-points, 1 k-point for the optics, 28 empty bands): 22 s on 4 vCPUs (Intel Xeon).", "Together these used 6.9 vCPU-minutes."]}}